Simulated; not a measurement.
{"formula": "GdZnSn2", "space_group": "P4/nmm", "property": "electric field gradients and quadrupole couplings", "method": {"name": "r²SCAN", "program": "dft", "known_error": "In our tests on 74 crystals, none a known magnet or with a U, 83 quadrupole couplings lay typically 10% from the measured ones, but small ones can be far off, and in four salts with nearly degenerate d orbitals Fe's Mössbauer splittings were mostly 1.6 to 3 times too large."}, "notes": ["The gradients are for atoms at rest. Vzz is the tensor's principal value of largest size. A coupling is the size of eQVzz/h, for the isotope's tabulated quadrupole moment Q (Stone, IAEA, INDC(NDS)-0833, 2021). A site's number counts its element's sites in the structure's order.", "Spin–orbit coupling is left out, which can move the gradients at and beside Gd and Sn. In our tests it moved some heavy elements' by next to nothing, and Bi's in Bi₂Se₃ by over half.", "The gradient at Gd is less sure than the known error says: in our tests on three metals, Gd's was 0.4 to 1.6 times the measured one.", "The gradients are those of the magnetic state, whose order, uneven filling of the orbitals or slight distortion can give a site a gradient or an asymmetry that the structure's symmetry forbids. Where it makes a site's atoms differ, the largest is given. An NQR line leaves out the hyperfine field of that order, which would split it.", "The remaining notes are on the crystal's structure and ground state.", "r²SCAN puts grey tin, the reference for Sn, about 0.1 eV per atom too far below white tin, the metal (against the real difference in Mehl et al., arXiv:2010.07168). So a metal's formation energy can be about 0.1 eV too high for each Sn atom, as our fit to measured intermetallics also finds, with a wide scatter. That changes its energy above the hull only where elemental Sn is a competing phase.", "r²SCAN can choose the wrong magnetic order in a metal."], "caution": "Some of these results are doubtful; see the notes after them.", "structure": {"origin_choice": 2, "cell": {"a": 4.356, "c": 9.943}, "sites": [["Gd", "2c", 0.25, 0.25, 0.2481], ["Zn", "2a", 0.75, 0.25, 0], ["Sn", "2b", 0.75, 0.25, 0.5], ["Sn", "2c", 0.25, 0.25, 0.825]], "relaxed_in": "r²SCAN", "starting_structure": "a calculated one from the Open Quantum Materials Database"}, "values": {"sites": {"Gd": {"Vzz_1e21_V_per_m2": 1.71, "asymmetry": 0.01, "isotope": "155Gd", "quadrupole_coupling_size_MHz": 52.4, "highest_NQR_line_MHz": 26.2}, "Zn": {"Vzz_1e21_V_per_m2": -1.65, "asymmetry": 0.02, "Vzz_axis": "along c", "isotope": "67Zn", "quadrupole_coupling_size_MHz": 4.87, "highest_NQR_line_MHz": 1.46}, "Sn1": {"Vzz_1e21_V_per_m2": -18.0, "asymmetry": 0.01}, "Sn2": {"Vzz_1e21_V_per_m2": 16.1, "asymmetry": 0.0}}}, "ground_state": {"method": "r²SCAN", "program": "dft", "energy_above_hull_meV_per_atom": 23, "magnetic_order": "antiferromagnetic"}, "notes_on_the_results": {"notes": ["At Gd, Sn1 and Sn2, a coarser mesh of k-points may change the gradient by up to a quarter, or by 0.04 × 10²¹ V/m² where it is small."]}, "run_times": {"this_property": ["r²SCAN single point with electric field gradients, 2 runs (16 atoms, spin-polarised): 52 s (240 k-points) and 2.3 min (512 k-points) on 16 vCPUs (AMD EPYC)."]}}